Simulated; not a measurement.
{"material": "amorphous Si₄₁H₂₉N₂₅C₅ at 1.886 g/cm³", "family": "covalent amorphous films", "design": {"base": "Si", "second": "N", "second_percent": 25, "third": "H", "third_percent": 29, "fourth": "C", "fourth_percent": 5, "packing": 76}, "nominal_atomic_percent": {"C": 5.0, "H": 29.0, "N": 25.0, "Si": 41.0}, "method": "One cell of this glass, which learned potentials quenched from the melt and DFT then relaxed. One cell's values scatter about the glass's. Springs hindered gas molecules from forming while it was hot, and where there is Si they also hinder any O from bonding to C or H. The density is an input. So fast a quench leaves far more dangling bonds than a real film has, and the composition may really crystallise or unmix. VASP then calculated the cells in r²SCAN+rVV10 at one k-point, without spin. A cell counts as relaxed if no force is over 0.15 eV/Å. A learned potential proposes how the ions follow a strain or a field, and directions in which it slides are pinned. That can leave one cell's modulus a fifth too high. The moduli are Voigt's averages, an upper bound. Neighbours are counted within 0.4 Å of the sum of their covalent radii but not across four-membered rings, and their means are over the atoms other than hydrogen. The mean bond length averages each kind of bond's median, and leaves out bonds to hydrogen. The formation energy is from the elements' crystals and molecules, whose runs had their own cutoff and k-meshes, with no correction. The electrons' responses are plain r²SCAN's. The spectrum is of independent electrons on a finer mesh, with the empty bands raised by HSE06's shift. The index is at 633 nm, from ε∞ in a finite field, with that spectrum's dispersion. A defect's absorption can pull a cell's index below √ε∞.", "check_against_measurements": {"summary": "Against measurements on deposited films, at their measured densities, this method's mean error, and its root-mean-square error in a change, were: Young's modulus 15% high and 31% (9 cases, and 4 with no value); index 31% high and 76% (10 cases, and 7 with no value); dielectric constant κ 4% low and 23% (13 cases, and 1 with no value). Over amorphous materials of all sorts, they were 1% high and 2% for 50 bond lengths, and 1% high and 13% for 53 coordination numbers. The index did no better than predicting no change. No formation energy or thermal conductivity was compared.", "properties": {"Young's modulus": {"bar": "missed, with an error in a change of 31%, against a bar of 22% and 143% for predicting no change", "least_change_taken_as_resolved": "37%"}, "dielectric constant κ": {"bar": "missed, with an error in a change of 23%, against a bar of 15% and 40% for predicting no change", "least_change_taken_as_resolved": "27%"}, "mean bond length": {"bar": "missed, with an error in a change of 2.7% among films, against a bar of 2% and 22% for predicting no change", "least_change_taken_as_resolved": "4%"}, "mean coordination number": {"bar": "missed, with an error in a change of 13% (15% among films), against a bar of 10% and 69% for predicting no change", "least_change_taken_as_resolved": "17%"}}, "failed": {"refractive index": "an error in a change of 76%, against a bar of 3.5% and 18% for predicting no change"}}, "atoms_in_the_cell": {"C": 6, "H": 37, "N": 31, "Si": 52}, "density_g_per_cm3": 1.886, "youngs_modulus_gpa": 75.784, "mean_coordination": 3.629, "mean_bond_length_angstrom": 1.937, "formation_energy_ev_per_atom": -0.411, "pressure_gpa": -1.67, "static_dielectric_constant": 6.972, "refractive_index": 2.443, "bulk_modulus_gpa": 46.239, "shear_modulus_gpa": 30.886, "electronic_dielectric_constant": 4.855, "hse06_gap_between_levels_at_gamma_ev": 1.435, "failures": [], "structure_from_the_learned_potential": {"cubic_cell_side_angstrom": 12.084, "positions_angstrom": {"C": [[7.647, 11.38, 4.199], [4.704, 1.959, 8.229], [2.823, 9.259, 2.715], [7.68, 2.323, 0.85], [11.697, 11.452, 4.01], [1.978, 4.616, 6.513]], "H": [[1.774, 9.055, 2.507], [3.384, 11.313, 10.919], [2.308, 5.015, 7.474], [2.22, 1.168, 7.745], [3.738, 6.61, 3.556], [8.434, 11.321, 3.439], [2.621, 4.334, 1.162], [11.569, 4.624, 2.836], [0.777, 8.957, 4.5], [3.735, 4.175, 10.529], [5.163, 9.061, 5.094], [10.68, 11.062, 4.157], [5.46, 1.303, 10.713], [0.209, 6.306, 11.692], [2.614, 3.787, 6.204], [5.395, 5.14, 7.883], [11.273, 6.399, 5.206], [8.113, 1.692, 1.63], [8.792, 4.825, 0.639], [9.004, 10.965, 0.667], [1.27, 3.068, 8.951], [4.176, 1.022, 8.44], [6.403, 11.321, 11.014], [3.351, 8.943, 1.826], [2.03, 5.4, 5.758], [2.67, 2.22, 12.073], [1.351, 4.236, 11.084], [3.987, 2.767, 8.413], [3.099, 8.612, 3.541], [0.949, 4.26, 6.595], [9.601, 4.51, 4.192], [4.827, 8.402, 8.183], [7.266, 1.657, 0.088], [3.063, 9.375, 9.658], [0.06, 9.938, 1.779], [4.29, 10.741, 7.9], [5.32, 10.561, 5.775]], "N": [[9.833, 0.581, 10.853], [0.15, 1.855, 10.997], [5.873, 2.49, 3.202], [8.19, 2.333, 4.588], [8.97, 0.687, 6.661], [2.107, 0.351, 7.146], [11.666, 0.956, 6.497], [7.936, 4.62, 7.976], [2.432, 11.058, 4.855], [4.933, 3.314, 0.53], [1.456, 1.522, 4.498], [0.119, 11.663, 9.136], [11.034, 10.238, 11.265], [10.403, 1.78, 8.789], [7.157, 4.889, 3.961], [10.536, 2.964, 1.013], [11.325, 0.17, 1.038], [5.988, 3.414, 5.989], [0.277, 10.242, 6.664], [9.096, 3.474, 10.508], [10.934, 2.345, 4.01], [6.5, 0.708, 6.421], [0.66, 2.353, 1.868], [7.554, 1.404, 9.105], [1.811, 11.923, 2.241], [4.09, 1.441, 5.252], [3.314, 2.169, 2.54], [6.278, 3.697, 10.14], [5.71, 9.92, 5.078], [4.589, 11.821, 3.141], [10.048, 3.345, 6.505]], "Si": [[7.629, 0.322, 7.711], [7.516, 10.063, 7.7], [0.489, 11.809, 7.416], [10.093, 8.909, 10.689], [6.249, 3.263, 1.633], [2.576, 0.61, 5.507], [5.308, 9.79, 8.431], [2.979, 11.026, 3.183], [9.06, 3.427, 0.288], [6.483, 4.814, 6.935], [10.271, 1.714, 7.101], [1.787, 1.491, 2.797], [5.179, 6.962, 3.37], [8.502, 7.748, 4.631], [0.16, 11.342, 2.217], [11.394, 3.195, 2.553], [7.866, 0.801, 5.315], [7.704, 4.567, 9.712], [0.542, 3.371, 10.209], [6.192, 9.907, 10.591], [5.042, 4.356, 11.211], [5.677, 6.496, 11.899], [4.846, 8.705, 12.052], [9.272, 7.346, 0.138], [11.21, 8.979, 7.26], [10.588, 4.471, 9.7], [7.583, 9.811, 5.352], [11.9, 1.087, 4.768], [3.319, 3.031, 1.04], [9.637, 4.772, 7.457], [11.331, 0.838, 9.904], [9.047, 1.757, 9.865], [11.049, 6.482, 10.888], [6.777, 3.318, 4.432], [0.402, 10.2, 10.252], [9.674, 3.194, 4.821], [11.943, 8.123, 9.255], [10.235, 6.964, 6.121], [8.046, 7.473, 2.222], [5.995, 2.075, 9.581], [0.81, 10.339, 5.006], [11.742, 1.778, 0.578], [6.655, 5.5, 2.315], [6.754, 6.227, 5.031], [10.194, 11.498, 12.074], [5.949, 10.793, 3.463], [7.61, 6.733, 10.655], [6.007, 8.817, 2.091], [8.064, 8.845, 9.618], [2.786, 9.947, 11.012], [5.265, 1.905, 6.469], [4.529, 1.49, 3.529]]}}, "structure_relaxed_by_dft": {"cubic_cell_side_angstrom": 12.084, "positions_angstrom": {"C": [[7.668, 11.37, 4.19], [4.705, 1.965, 8.239], [2.827, 9.232, 2.727], [7.694, 2.332, 0.829], [11.71, 11.446, 4.026], [1.968, 4.653, 6.493]], "H": [[1.772, 9.066, 2.489], [3.336, 11.332, 11.001], [2.275, 5.055, 7.461], [2.205, 1.192, 7.733], [3.755, 6.586, 3.384], [8.464, 11.323, 3.435], [2.584, 4.282, 1.143], [11.579, 4.653, 2.844], [0.812, 8.948, 4.501], [3.75, 4.24, 10.551], [5.22, 8.982, 5.027], [10.697, 11.044, 4.183], [5.462, 1.355, 10.747], [0.327, 5.931, 11.853], [2.657, 3.867, 6.175], [5.383, 5.151, 7.874], [11.328, 6.361, 5.244], [8.136, 1.675, 1.592], [8.791, 4.844, 0.655], [8.946, 11.033, 0.727], [1.188, 2.837, 8.83], [4.191, 1.018, 8.459], [6.316, 11.352, 10.974], [3.379, 8.888, 1.862], [1.978, 5.454, 5.752], [2.717, 2.171, 12.048], [1.502, 4.141, 10.853], [3.979, 2.77, 8.424], [3.055, 8.601, 3.584], [0.961, 4.237, 6.561], [9.61, 4.527, 4.187], [4.74, 8.444, 8.138], [7.252, 1.683, 0.062], [3.02, 9.394, 9.667], [0.043, 9.936, 1.774], [4.136, 10.769, 7.837], [5.312, 10.46, 5.777]], "N": [[9.816, 0.623, 10.893], [0.152, 1.843, 10.999], [5.883, 2.498, 3.208], [8.206, 2.33, 4.584], [8.974, 0.683, 6.674], [2.104, 0.36, 7.152], [11.673, 0.955, 6.507], [7.931, 4.649, 7.968], [2.448, 11.054, 4.856], [4.949, 3.343, 0.544], [1.471, 1.507, 4.5], [0.111, 11.628, 9.159], [10.976, 10.301, 11.301], [10.399, 1.75, 8.802], [7.18, 4.883, 3.979], [10.556, 2.983, 1.013], [11.326, 0.19, 1.063], [5.987, 3.412, 5.992], [0.291, 10.237, 6.687], [9.111, 3.51, 10.489], [10.958, 2.362, 4.022], [6.511, 0.721, 6.419], [0.671, 2.355, 1.885], [7.552, 1.415, 9.107], [1.818, 11.914, 2.244], [4.098, 1.434, 5.247], [3.333, 2.144, 2.528], [6.299, 3.73, 10.154], [5.732, 9.866, 5.05], [4.605, 11.808, 3.142], [10.04, 3.338, 6.518]], "Si": [[7.627, 0.326, 7.712], [7.423, 10.08, 7.7], [0.491, 11.791, 7.433], [10.008, 8.977, 10.71], [6.268, 3.269, 1.643], [2.589, 0.596, 5.514], [5.191, 9.851, 8.36], [2.992, 11.008, 3.181], [9.08, 3.449, 0.276], [6.478, 4.822, 6.928], [10.28, 1.707, 7.116], [1.803, 1.484, 2.802], [5.2, 6.948, 3.299], [8.534, 7.72, 4.605], [0.159, 11.342, 2.229], [11.414, 3.218, 2.558], [7.885, 0.797, 5.31], [7.716, 4.614, 9.711], [0.554, 3.295, 10.101], [6.074, 9.951, 10.526], [5.067, 4.406, 11.229], [5.753, 6.501, 11.995], [4.817, 8.706, 12.031], [9.402, 7.324, 0.14], [10.925, 9.191, 7.275], [10.627, 4.504, 9.698], [7.618, 9.795, 5.358], [11.906, 1.082, 4.778], [3.334, 3.005, 1.025], [9.638, 4.8, 7.437], [11.314, 0.808, 9.927], [9.047, 1.782, 9.87], [11.23, 6.372, 11.039], [6.792, 3.32, 4.446], [0.323, 10.15, 10.281], [9.682, 3.206, 4.824], [11.693, 8.092, 9.316], [10.284, 6.969, 6.134], [8.088, 7.455, 2.179], [6.0, 2.105, 9.593], [0.828, 10.324, 5.037], [11.76, 1.788, 0.582], [6.713, 5.504, 2.287], [6.738, 6.231, 5.011], [10.152, 11.548, 0.039], [5.973, 10.772, 3.456], [7.678, 6.767, 10.692], [6.036, 8.812, 2.047], [7.986, 8.921, 9.643], [2.727, 9.96, 11.023], [5.261, 1.902, 6.472], [4.549, 1.481, 3.527]]}}, "run_times": ["melt and quenches on learned NEPs in LAMMPS, and an anneal on PET-MAD-S 1.6, 6 runs (122 to 127 atoms): 6,222 to 6,476 s each on 4 vCPUs (AMD EPYC).", "r²SCAN+rVV10 relaxation in VASP, 6 runs (122 to 127 atoms): 825 to 2,055 s each on 16 vCPUs (AMD EPYC, Intel Xeon).", "r²SCAN response to a field in VASP, 4 runs (122 to 127 atoms): 779 to 2,427 s each on 16 vCPUs (AMD EPYC, Intel Xeon).", "r²SCAN response to a field in VASP (again, by damped steps, as the Born charges had missed their sum rule), 3 runs (122 to 127 atoms): 3,155 to 8,214 s each on 16 vCPUs (AMD EPYC).", "r²SCAN+rVV10 force constants in VASP, 4 runs (122 to 127 atoms): 869 to 928 s each on 16 vCPUs (AMD EPYC).", "r²SCAN+rVV10 elastic constants in VASP, 6 runs (122 to 127 atoms): 1,545 to 2,077 s each on 16 vCPUs (AMD EPYC).", "HSE06 levels in VASP, 4 runs (122 to 127 atoms): 114 to 218 s each on 16 vCPUs (AMD EPYC).", "r²SCAN optical spectrum in VASP, 4 runs (122 to 127 atoms): 632 to 1,231 s each on 16 vCPUs (AMD EPYC)."]}